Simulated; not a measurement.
{"formula": "MgZr5N6", "space_group": "C2/m", "property": "dilute substitutional solute", "of": {"solute": "Ba"}, "method": {"name": "r²SCAN supercell, relaxed in a fixed cell and corrected for its strain", "program": "dft", "known_error": "In pure non-magnetic metals, plain r²SCAN missed 22 measured heats of solution by 0.13 eV on average and up to 0.5, 32 changes of volume by 0.6 Å³ and up to 3.8, with transition metals' the worst, and 18 bindings with a vacancy by 0.07 eV and up to 0.2, and all three heats at saturation were 0.3 to 0.7 eV too high; no compound was checked."}, "notes": ["One atom of Ba took the place of one of Mg or Zr or N in a supercell of 72 atoms that repeats every 9.7 Å, and the atoms were relaxed in the fixed cell. Each of six unlike sites was calculated.", "An element's sites are numbered in the order in which the structure lists them."], "caution": "Some of these results are doubtful; see the notes after them.", "values": {"replaces": "Mg", "heat_of_solution_from_its_element_eV": 2.59, "chemical_potential_of_the_replaced_atom_for_that_heat_from_its_element_eV": -1.76, "heat_of_solution_at_saturation_eV": 3.79, "change_of_volume_Å3_per_solute_atom": 18.3}, "structure": {"cell": {"a": 5.576, "b": 9.67, "c": 5.575, "beta": 109.55}, "sites": [["Mg", "2a", 0, 0, 0], ["Zr", "2d", 0, 0.5, 0.5], ["Zr", "4g", 0, 0.3342, 0], ["Zr", "4h", 0, 0.1628, 0.5], ["N", "4i", 0.2463, 0, 0.7557], ["N", "8j", 0.2479, 0.1648, 0.2499]], "relaxed_in": "r²SCAN", "starting_structure": "a calculated one from the Alexandria database"}, "ground_state": {"method": "r²SCAN", "program": "dft", "energy_above_hull_meV_per_atom": 17, "magnetic_order": "none"}, "notes_on_the_results": {"notes": ["Its heat of solution on Mg is 2.59 eV, counted from bcc Ba (space group Im-3m). That is for the growth of the host that favours the solute most, with a chemical potential, counted from the element at 0 K, of −1.76 eV for Mg, in equilibrium with N₂ gas at 1000 K and 1 bar, solid ZrN from our own calculations and solid MgZr₃N₄ from our own calculations. The heat would be 2.80 eV on Zr2, 2.85 eV on Zr1, 2.88 eV on Zr3, 11.71 eV on N2 and 11.80 eV on N1, in the growth that favours each. So those differences needn't be site preferences. The Ba prefers the site of Mg to that of Zr2 by 0.21 eV where the host is grown poorest in Mg or Zr or N. At saturation the heat on Mg is 3.79 eV, with chemical potentials, counted from the elements at 0 K, of 0.00 eV for Ba and −0.55 eV for Mg, in equilibrium with solid ZrN from our own calculations, solid MgZr₃N₄ from our own calculations and solid BaZrN₂ from the Materials Project. That heat depends on how stable solid ZrN and solid MgZr₃N₄ really are, for which only a predicted structure was used. The higher the heat at saturation, the less dissolves.", "With the Ba on Mg, relaxing moves the nearest atoms: 6 N by 0.25 Å outwards. The Ba stays on the site, and as nearest neighbours has 6 N at 2.50 Å. By the cell's stress and the host's bulk modulus, each atom of Ba would swell the crystal by 18.3 Å³, or 155% of a mean atom's volume. For the fixed cell's strain, 0.20 eV has been taken off its energy there. For a large misfit, larger cells changed the heats by up to 0.2 eV in our three tests, and may change them by more. This state has no moments, and no run started with one on the solute.", "On Zr2 the Ba would change the volume by +16.5 Å³, and has 6 N at 2.51 Å. On Zr1 it would change the volume by +15.3 Å³, and has 6 N at 2.50 to 2.54 Å. On Zr3 it would change the volume by +15.2 Å³, and has 6 N at 2.50 to 2.54 Å. On N2 it would change the volume by +20.0 Å³, ends 0.62 Å off the site, and has 1 Mg at 2.33 Å, 4 Zr at 2.57 to 2.60 Å and 4 N at 2.73 to 2.78 Å.", "No site between the atoms was calculated. Each cell was relaxed again after the Ba had been pushed 0.3 Å off its place, so that no symmetry could hold it. That gained no more than 0.02 eV. A lower form may still have been missed. Zero-point motion and the entropy of vibrations are left out."]}, "run_times": {"this_property": ["Choice of a supercell: 3 s on 16 vCPUs (Intel Xeon).", "r²SCAN single point, 3 runs (12 atoms, 1,080 k-points): 80 s to 1.8 min each on 4 vCPUs, summing to 4.5 min.", "r²SCAN single point, 12 runs (72 atoms): from 31 s (24 k-points, spin-polarised) to 6.5 min (180 k-points) on 16 vCPUs, summing to 27 min.", "r²SCAN relaxation in a fixed cell, 18 runs (72 atoms, 24 k-points): from 25 s (4 steps) to 3.5 min (9 steps) on 16 vCPUs, summing to 27 min.", "Together these used 15 vCPU-hours.", "Its runs, timed or not, include those on the perfect crystal, but not any shared ones behind its elements' energies and its competing phases."]}}